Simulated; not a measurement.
{"formula": "HgZnSe2", "space_group": "R3m", "property": "band gap", "method": {"name": "HSE06, without phonons or spin–orbit coupling, but for the values that name the coupling", "program": "dft"}, "notes": ["The change that spin–orbit coupling makes to the gap is from HSE06 made self-consistent with it.", "In our tests on 16 gaps under 4 eV, HSE06 with the coupling was 0.2 eV narrower than measured on average, and it can be 1 eV narrower in an ionic crystal.", "The remaining notes are on the crystal's structure and ground state.", "The ground state's two gaps alone don't show whether spin–orbit coupling has inverted the bands."], "caution": "The crystal's structure or ground state is in some doubt; see the notes after the results.", "values": {"band_gap_eV": 0.76, "gap_type": "direct", "valence_top_at": "Γ", "conduction_bottom_at": "Γ", "least_direct_gap_eV": 0.76, "band_gap_with_spin_orbit_eV": 0.62, "least_direct_gap_with_spin_orbit_eV": 0.62}, "structure": {"cell": {"a": 4.145, "c": 20.594}, "sites": [["Hg", "3a", 0, 0, 0], ["Zn", "3a", 0, 0, 0.4956], ["Se", "3a", 0, 0, 0.1275], ["Se", "3a", 0, 0, 0.6136]], "relaxed_in": "r²SCAN+rVV10", "starting_structure": "a calculated one from the Materials Project"}, "ground_state": {"method": "r²SCAN+rVV10", "program": "dft", "energy_above_hull_meV_per_atom": 43, "band_gap_eV": 0.23, "band_gap_with_spin_orbit_eV": 0.12, "magnetic_order": "none"}, "notes_on_the_results": {"notes": ["The remaining notes are on the crystal's structure and ground state.", "Another structure of this formula, one from Alexandria in space group I-42d, lies 26 meV per atom below the crystal."], "on_the_method": {"known_error": "In our tests on 27 semiconductors to which it gave under 1 eV, HSE06 missed the measured gap by 0.2 eV on average."}}, "run_times": {"this_property": ["HSE06 single point with band energies, 2 runs (4 atoms, 196 k-points): 22 s (bands at 1 k-point) and 39 s (bands at 3 k-points) on 16 vCPUs (AMD EPYC).", "HSE06+SOC single point with band energies, 2 runs (4 atoms, 196 k-points): 3.0 min (bands at 1 k-point) and 3.2 min (bands at 3 k-points) on 16 vCPUs.", "Together these used 2.0 vCPU-hours."]}}